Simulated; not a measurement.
{"formula": "Ba6SbSe4", "space_group": "Cmcm", "property": "relaxed structure and formation energy", "method": {"name": "r²SCAN+rVV10", "program": "dft", "known_error": "On compounds with a large volume per atom in our tests, it missed measured formation enthalpies by 0.06 eV per atom and volumes by 1.7% on average. Its competing phases and elements may have used one too. Put on one zero, their energies agreed within 0.13 meV per atom in nine of ten, but about one magnetic run in fifty ended in another state."}, "notes": ["A learned potential took the relaxation's first steps, and DFT finished it. No distortion of lower symmetry was looked for, except any that an order of spins or orbitals brings, so the crystal may be unstable against one.", "The values with spin–orbit coupling rest on a further run, with no atom moved and the spins started along c. All the others leave it out.", "The hull is built from a list of measured and predicted phases of these elements, in the same method. Most of those were relaxed by a learned potential and then loosely by DFT, which in a few left the potential's cell as it was.", "A label such as Ba1 counts that element's sites, in the structure's order.", "The formation energy is relative to bcc Ba, rhombohedral Sb and trigonal Se.", "Our list of phases has no other structure of this formula, so none was compared.", "r²SCAN+rVV10 can give a metal moments that are too large, or that the real one lacks, and can choose the wrong order."], "caution": "Some of these results are doubtful; see the notes after them.", "values": {"formation_energy_eV_per_atom": -2.014, "energy_above_hull_meV_per_atom": 34, "cohesive_energy_eV_per_atom": 4.46, "band_gap_eV": 0.0, "states_at_fermi_level_per_eV_per_atom": 0.12, "unenhanced_sommerfeld_coefficient_mJ_per_K2_per_mol_of_atoms": 0.28, "density_g_per_cm3": 4.88, "volume_Å3_per_atom": 38.99, "magnetic_order": "ferromagnetic", "kind_of_order_is_decided_in_this_method": false, "net_moment_μB_per_formula_unit": 0.98, "formation_energy_with_spin_orbit_eV_per_atom": -2.015, "band_gap_with_spin_orbit_eV": 0.0, "states_at_fermi_level_with_spin_orbit_per_eV_per_atom": 0.12, "dimensions_of_bonding": 3, "is_polar": false, "nearest_neighbours_Å": {"Ba–Se": 3.23, "Ba–Sb": 3.49}, "neighbours": {"Ba1": "6 Se (2 at 3.23 and 4 at 3.33 Å) [BaSe₆ octahedron]", "Ba2": "2 Se at 3.24 Å and 2 Sb at 3.49 Å [BaSe₂Sb₂, with angles of 86, 106 and 135°]", "Ba3": "5 Se (2 at 3.27, 1 at 3.30 and 2 at 3.31 Å) and 1 Sb at 4.24 Å [BaSe₅ square pyramid]", "Ba4": "3 Se (1 at 3.25 and 2 at 3.33 Å) and 2 Sb at 3.56 Å [BaSe₃, with angles of 90 and 91°]", "Sb": "8 Ba (2 at 3.49, 4 at 3.56 and 2 at 4.24 Å)", "Se1": "6 Ba at 3.23 to 3.33 Å", "Se2": "6 Ba at 3.25 to 3.33 Å"}, "shortest_distances_of_other_pairs_Å": {"Ba–Ba": 3.99}, "lowest_mixture_of_other_formulas": [{"formula": "BaSe", "space_group": "Fm-3m", "share_of_atoms": 0.727, "formation_energy_eV_per_atom": -2.395, "structure_is_from": "the Materials Project"}, {"formula": "Ba5Sb3", "space_group": "P6_3/mcm", "share_of_atoms": 0.242, "formation_energy_eV_per_atom": -1.262, "structure_is_from": "the Materials Project"}, {"formula": "Ba", "share_of_atoms": 0.03}], "energy_above_that_mixture_meV_per_atom": 34}, "structure": {"cell": {"a": 4.748, "b": 15.308, "c": 23.603}, "sites": [["Ba", "4a", 0, 0, 0], ["Ba", "4c", 0, 0.1732, 0.25], ["Ba", "8f", 0, 0.2727, 0.5858], ["Ba", "8f", 0, 0.4543, 0.1654], ["Sb", "4c", 0, 0.8403, 0.25], ["Se", "8f", 0, 0.0921, 0.1233], ["Se", "8f", 0, 0.3619, 0.0415]], "relaxed_in": "r²SCAN+rVV10", "before_relaxation": {"source": "a calculated one from the Alexandria database", "space_group": "Cmcm", "cell": {"a": 4.782, "b": 15.507, "c": 23.893}, "sites": [["Ba", "4a", 0, 0, 0], ["Ba", "4c", 0, 0.1768, 0.25], ["Ba", "8f", 0, 0.274, 0.5844], ["Ba", "8f", 0, 0.4538, 0.1644], ["Sb", "4c", 0, 0.841, 0.25], ["Se", "8f", 0, 0.0921, 0.1245], ["Se", "8f", 0, 0.362, 0.0419]]}}, "notes_on_the_results": {"notes": ["The states at the Fermi level are averaged over about 0.1 eV. Its bands overlap so little that this average may be what gives it most of them, so they and the Sommerfeld coefficient are only rough.", "Through its 2 to 6 Se, each Ba shares edges with 0 to 12 Ba, and corners with 6 to 10 Ba (Ba–Se–Ba 88 to 179°). That count leaves out Sb.", "The relaxed crystal is itself among the listed phases, one from Alexandria.", "The magnetic order is undecided, since a rougher run with opposed spins, which are slight within the atomic spheres, ended near or below parallel spins and wasn't followed up.", "It has no gap, as the valence and conduction bands overlap, by at least 0.07 eV.", "With spin–orbit coupling it has no gap, as the valence and conduction bands, of both spins together, overlap by at least 0.02 eV. Without it there is none, as they overlap by at least 0.06 eV. The two overlaps come from different k-points, so a change in them needn't all be the coupling's.", "Its bands, in r²SCAN+rVV10, touch or overlap only slightly, and that functional can close a real gap."]}, "run_times": {"relaxation_and_ground_state": ["The learned potential PET-MAD, first guess at the structure, which DFT may not use (22 atoms): 12 s on 4 vCPUs (AMD EPYC).", "r²SCAN+rVV10 single point, 10 runs: from 14 s (22 atoms, 48 k-points, light settings) to 37 s (44 atoms, 24 k-points, spin-polarised, light settings) on 16 vCPUs (AMD EPYC), summing to 4.2 min.", "r²SCAN+rVV10 relaxation, 4 runs (22 atoms): from 48 s (48 k-points, 7 steps) to 97 s (225 k-points, spin-polarised, 2 steps) on 16 vCPUs (AMD EPYC), summing to 4.7 min.", "r²SCAN+rVV10 single point with band energies, 4 runs (22 atoms, 225 k-points, spin-polarised): from 72 s (bands at 1 k-point) to 2.4 min (bands at 10 k-points) on 16 vCPUs (AMD EPYC), summing to 7.5 min.", "r²SCAN+rVV10 single point with density of states (22 atoms, 20 k-points, 160-point k-mesh for the density of states, spin-polarised): 46 s on 16 vCPUs (AMD EPYC).", "r²SCAN+rVV10+SOC single point with density of states (22 atoms, 20 k-points, 160-point k-mesh for the density of states): 18 min on 16 vCPUs (AMD EPYC).", "r²SCAN+rVV10+SOC single point with band energies (22 atoms, 20 k-points, bands at 16 k-points): 12 min on 16 vCPUs (AMD EPYC).", "Together these used 13 vCPU-hours."]}}